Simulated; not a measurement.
{"formula": "CaCuGa", "space_group": "Pnma", "property": "plasma frequency and Fermi velocity", "method": {"name": "r²SCAN", "program": "The DFT code and BoltzTraP2 26.3.1", "known_error": "In our tests on 28 metals, its plasma frequencies missed the measured ones by 13% in the median and were mostly too high, most of all in the magnets Fe and FeSn, at 1.7 and 2.6 times the measured."}, "notes": ["BoltzTraP2 interpolated the bands from 400 irreducible k-points. The sums over the Fermi surface are at 300 K, without spin–orbit coupling. The plasma frequency is Drude's, unscreened. All electrons are taken to have one mean free path λ, which isn't calculated. Correlations that make electrons heavier are left out."], "values": {"plasma_frequency_eV": 4.01, "rms_fermi_velocity_1e5_m_per_s": 5.44, "resistivity_times_mean_free_path_1e-16_ohm_m2": 18.1, "lowest_plasma_frequency_eV": 3.43, "highest_plasma_frequency_eV": 4.45, "resistivity_times_mean_free_path_along_best_axis_1e-16_ohm_m2": 15.1, "resistivity_times_mean_free_path_along_worst_axis_1e-16_ohm_m2": 23.9}, "structure": {"cell": {"a": 7.184, "b": 4.431, "c": 7.284}, "sites": [["Ca", "4c", 0.0102, 0.25, 0.1925], ["Cu", "4c", 0.3114, 0.25, 0.9078], ["Ga", "4c", 0.1763, 0.25, 0.5831]], "relaxed_in": "r²SCAN", "starting_structure": "a calculated one from the Open Quantum Materials Database"}, "ground_state": {"method": "r²SCAN", "program": "dft", "energy_above_hull_meV_per_atom": 0, "magnetic_order": "none"}, "notes_on_the_results": {"notes": ["The plasma frequency is 4.45 eV along b, 4.10 along c and 3.43 along a, with a root mean square of 4.01. On their own k-mesh, these sums have 0.40 states per eV and atom at the Fermi level.", "The resistivity times λ is 15.1 × 10⁻¹⁶ Ω m² along b, 17.3 along c and 23.9 along a, with a harmonic mean of 18.1."]}, "run_times": {"this_property": ["r²SCAN single point with band energies, 5 runs (12 atoms, 192 k-points): from 10 s (bands at 69 k-points) to 24 s (bands at 320 k-points) on 16 vCPUs, summing to 91 s.", "BoltzTraP2, band interpolation and Boltzmann transport, 3 runs (12 atoms, 8 bands): from 6 s (69 irreducible k-points) to 8 s (400 irreducible k-points) on 4 vCPUs (AMD EPYC), summing to 21 s.", "Together these used 26 vCPU-minutes."]}}